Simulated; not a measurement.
{"fragment": "Zn(C2H5)2", "formula": "ZnC4H10", "covered_by": "C2H5*, 5 in the cell, or 5.0 a nm²", "face": "Rh(111)", "about": "Part of a network of reactions for the thermal atomic layer deposition of Rh on itself. The slab was cut from the crystal at rev-vdW-DF2's lattice (a = 3.811 Å), and is 6.6 Å thick, with its lowest 50% of atoms held. In rev-vdW-DF2's tests of this slab with Cl, CO and an adatom, a finer k-mesh than the energies' moved an energy of adsorption by up to 0.01 eV (0.6%), a wider cell (where the site was the same) by 0.04 eV (2.1%), and more held layers by 0.06 eV (3.0%), where the percentages are of those energies' mean size. The clean slab has no moment in rev-vdW-DF2, but r²SCAN+rVV10 has a magnetic state that is 3 meV an atom lower, which isn't used.", "method": "Plane-wave PAW DFT in our DFT code. rev-vdW-DF2 made the structures and vibrations, from starts that learned potentials proposed, and r²SCAN+rVV10, optB88-vdW and RPBE are single points on those structures. optB88-vdW is close kin to rev-vdW-DF2, so their agreement shows little. RPBE has no dispersion, so it binds large fragments too weakly, to the slab and to each other. A star marks what is adsorbed. Energies are electronic, with no zero-point energy unless they say so. PET-MAD ran with D3 dispersion. The slab is Rh64, with its lowest 32 atoms held, in a cell of 1.01 nm² by 27.5 Å, with a dipole correction. Its k-mesh is 2×2 shifted for structures and 3×3 shifted for energies, which are extrapolated from a Gaussian smearing of 0.2 eV. Each energy had a search for lower electronic states. rev-vdW-DF2's also tested for a magnet, and the other methods have spin only where it found one. In a bond or a structure the slab's atoms are marked (s) and the layer's (l), and z is from the slab's highest atom under the layer alone. Atoms count as bonded within 1.22 times the sum of their covalent radii plus 0.1 Å, and hollows of different stacking aren't told apart. Wavenumbers are with the slab held still, so by the reduced mass the stretch of a bond to one of its atoms is too low, by up to about half where that atom is much the lighter. The layer is held still too, so the stretch of a heavy atom's bond to one of its light atoms can be several times too low. The layer's copies are spectators, and whatever the equation names is added to them. Every structure has that same count, which stay whole on the slab but are arranged anew, and its energy is taken against the layer alone, as its own search arranged it, which needn't be the lowest way. What is added can squeeze the spectators into the rest of a small cell, which can cost more than on a wide face at this coverage. Only a metal atom that is added, bare or in a complex, may bond to spectators, and not if one of its ligands is their like. Any other bond to one counts as another species, and so as another step. Whether such a layer would form, or last at a process's temperature, isn't tested here.", "the_layer_alone_in_rev-vdW-DF2": {"copies_by_their_bonds": {"C to 1 Rh": 5}}, "known_errors": ["Against 9 binding energies of H, O and small molecules on Ru, Rh and Ir, derived from measurements, the mean absolute error was 0.33 eV (29% of the mean size) in rev-vdW-DF2, 0.49 (43%) in r²SCAN+rVV10, 0.33 (29%) in optB88-vdW and 0.29 (25%) in RPBE. In rev-vdW-DF2, all of them were too strong. RPBE's error is mostly that of NH₃ and two alkanes, which it binds too weakly or not at all. In rev-vdW-DF2, 7 differences between them of over 0.2 eV (0.61 on average) were 25% off, and 100% had the right sign. So rev-vdW-DF2 missed our pass mark (0.2 eV and 25%, with differences under 50% off and 85% right in sign). Trends between faces are barely tested. No measured case had a halogen, a precursor or a large ligand, or was on Mo or a compound.", "In all 26 whole reactions that were checked against tabulated enthalpies (of metal halides, carbonyls and RuO₄), all four methods put the way from the gaseous precursor to the film too far uphill, by a mean 1.6 to 1.9 eV a molecule (47% to 57% of the mean size). Their spread doesn't show this error, and how it's shared among the steps is unknown.", "That check is of clean faces. Among spectators only two values were checked, water's binding among O on Ru and CO's barrier to burning among O on Rh (with 0.44 of a layer, against the measured 0.5), and the mean absolute error was 0.18 eV (20% of the mean size) in rev-vdW-DF2, 0.33 (37%) in r²SCAN+rVV10, 0.18 (21%) in optB88-vdW and 0.27 (30%) in RPBE. These are too few for a pass.", "A lower arrangement may exist. A fragment that is no step's reactant has seldom had such a start.", "Of 161 random states and tops on covered faces, a search twice as long from another seed found one lower by over 0.1 eV for 29 (18%), by 1.12 eV at most, and only a higher one for 25. It found one for 1 of the 2 that had none.", "In 14 random cases with no spin in the narrower cells, VASP's r²SCAN+rVV10 gave the saddles' heights over their two ends within 0.008 eV of this program's on average (1.0% of their mean size), and 0.04 eV at worst."], "search": "The learned potential PET-MAD relaxed 56 starts, and then 48 changes to the lowest. The starts brought the free molecule down onto the layer or into a hole in it, or took its poses from the clean face, so a lower form may lie behind a barrier. Another learned potential relaxed the lowest again. DFT relaxed 5 of the proposed structures.", "reaction": "Zn(C2H5)2(g) → Zn(C2H5)2*", "its_energy_eV": {"covered": {"rev-vdW-DF2": -0.54, "r²SCAN+rVV10": -0.64, "optB88-vdW": -0.73, "RPBE": 0.36, "range": "1.09 eV, 192% of their mean size (0.19 eV without RPBE)", "signs": "differ, but only by RPBE's"}}, "entrance": "PET-MAD pressed the molecule through the layer onto the slab and lifted it off in several ways, and DFT relaxed only the highest point of the lowest one or two, with the height of its centre held and springs that keep its bonds from stretching far, which can raise it. A point whose layer then moved by over 0.8 Å is passed over, so the easiest way in may be lower. It lay 5.3 Å from the slab, and at -0.13 eV against the free molecule in rev-vdW-DF2. So no clear barrier over the gas was seen, but the potential may hide one further in. The layer moved by up to 0.4 Å in that relaxation, so a point further in may lie higher.", "in_rev-vdW-DF2": {"bonded": "it lies clear of the slab", "bonds_to_the_slab_Å": "none, and the nearest contact is 4.22 Å", "own_bonds_Å": {"Zn1–C2": 1.95, "C2–C5": 1.54, "Zn1–C9": 1.95, "C9–C12": 1.53}, "bader_charge_e": -0.0, "bader_charges_e": {"Zn1": 0.72, "C2": -0.29, "C5": 0.04, "C9": -0.29, "C12": 0.04}, "work_function_eV": {"the_layer_alone": 4.33, "with_it": 4.42}, "wavenumbers_cm-1": "24 41 44 48 59 77 81 102 132 191 240 261 289 459 559 572 630 896 919 931 943 980 997 1163 1173 1213 1218 1360 1362 1401 1403 1445 1446 1453 1456 2906 2911 2917 2919 2952 2952 2960 2965 2986 2991", "to_the_nearest_spectators_Å": ["H3–H(l) 2.30", "H3–H(l) 2.46", "H13–H(l) 2.54"], "structure_Å": "Zn1 0.00 0.00 5.01; C2 1.69 -0.98 5.10; H3 1.97 -1.30 4.08; H4 1.52 -1.91 5.67; C5 2.84 -0.17 5.73; H6 3.77 -0.76 5.78; H7 2.60 0.14 6.76; H8 3.06 0.74 5.16; C9 -1.66 1.03 5.07; H10 -1.58 1.85 4.33; H11 -1.69 1.52 6.06; C12 -2.95 0.24 4.83; H13 -2.98 -0.19 3.82; H14 -3.07 -0.59 5.54; H15 -3.85 0.88 4.93; H(l) 2.78 -0.07 2.31; H(l) 3.03 -2.21 2.06; H(l) -3.16 1.78 2.23"}, "notes": ["On the clean face it relaxed to Zn(C2H5)* + C2H5*."], "doubts": ["Some of these results are doubtful; see the notes after them."], "notes_on_the_results": {"doubts": ["In rev-vdW-DF2 3 of 5 starts of Zn(C2H5)2* didn't stay as they were. The lowest of those became Zn(C2H5)* + C2H5*, 0.54 eV below the given state, which may be short-lived."]}, "run_times": ["a search for a fragment's layers with the learned potential PET-MAD (141 atoms): 3,380 s on 16 vCPUs (AMD EPYC).", "anneals by molecular dynamics, and relaxations with a learned potential, and not DFT (99 atoms): 88 s on one shared H100.", "relaxations with a learned potential, and not DFT, 2 runs (99 to 114 atoms): 2 s each on one shared H100.", "rev-vdW-DF2 relaxation of a slab in our DFT code, 9 runs (99 to 114 atoms): 61 to 856 s each on 16 vCPUs (AMD EPYC, Intel Xeon).", "rev-vdW-DF2 single point on a slab in our DFT code, with a search for lower electronic states, 7 runs (99 to 114 atoms): 55 to 1,260 s each on 16 vCPUs (AMD EPYC, Intel Xeon).", "a search for a fragment's poses with the learned potential PET-MAD (79 atoms): 1,550 s on 16 vCPUs (AMD EPYC).", "a search for a fragment's poses among spectators with the learned potential PET-MAD (114 atoms): 1,628 s on 16 vCPUs (AMD EPYC).", "r²SCAN+rVV10 single point on a slab in our DFT code, with a search for lower electronic states, 4 runs (99 to 114 atoms): 161 to 501 s each on 16 vCPUs (AMD EPYC, Intel Xeon).", "optB88-vdW single point on a slab in our DFT code, with a search for lower electronic states, 4 runs (99 to 114 atoms): 100 to 173 s each on 16 vCPUs (AMD EPYC, Intel Xeon).", "RPBE single point on a slab in our DFT code, with a search for lower electronic states, 4 runs (99 to 114 atoms): 40 to 119 s each on 16 vCPUs (AMD EPYC, Intel Xeon).", "rev-vdW-DF2 force constants of an adsorbate by finite differences in our DFT code, 3 runs (114 atoms): 501 to 1,078 s each on 16 vCPUs (AMD EPYC, Intel Xeon).", "rev-vdW-DF2 relaxation with a molecule's height held in our DFT code, with the learned potential PET-MAD choosing the steps, 2 runs (114 atoms): 165 to 211 s each on 16 vCPUs (Intel Xeon)."]}